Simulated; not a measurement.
{"formula": "ScAuPb", "space_group": "F-43m", "property": "refractive index and optical absorption", "method": {"name": "r²SCAN by independent particles, moved to HSE06's gap, without excitons, local fields, phonons or spin–orbit coupling", "program": "dft", "known_error": "In our tests on 54 crystals with direct gaps over 1.2 eV, it missed the refractive index measured below the gap by 3% on average, while Abbe numbers were about a quarter too high, and absorption near the edge was often only half the measured."}, "notes": ["The remaining notes are on the crystal's structure and ground state.", "Without spin–orbit coupling, the gap in r²SCAN of a compound of Pb, Bi or Po can be far wider than the real one, as it is in PbTe and Bi₂Te₃.", "With spin–orbit coupling a gap in r²SCAN is usually too narrow, so it needn't be nearer the real one than the gap without."], "caution": "Some of these results are doubtful; see the notes after them.", "values": {"refractive_index_at_long_wavelengths": 4.92, "electronic_permittivity": 24.2, "refractive_index_at_589_nm": 5.11, "abbe_number": null, "onset_of_direct_absorption_at_1_per_μm_eV": 0.59, "onset_above_band_gap_eV": 0.39, "onset_of_direct_absorption_at_10_per_μm_eV": 1.11, "direct_absorption_at_589_nm_per_μm": 63, "efficiency_of_an_ideal_solar_cell_0.5_μm_thick_by_direct_absorption_percent": 1.3}, "structure": {"cell": {"a": 6.577}, "sites": [["Sc", "4a", 0, 0, 0], ["Au", "4c", 0.25, 0.25, 0.25], ["Pb", "4b", 0.5, 0.5, 0.5]], "relaxed_in": "r²SCAN", "starting_structure": "a calculated one, made by putting other elements into a structure from the Materials Project or the Crystallography Open Database and relaxing it with the learned potential PET-OMat"}, "ground_state": {"method": "r²SCAN", "program": "dft", "energy_above_hull_meV_per_atom": 0, "magnetic_order": "none"}, "notes_on_the_results": {"notes": ["Every transition is moved up by 0.23 eV, which makes the least direct gap 0.54 eV, as in HSE06. The band gap in HSE06 is 0.20 eV, and without phonons nothing is absorbed between the two.", "The transition across r²SCAN's least direct gap, at Γ, is allowed: its Kane energy 2|p|²/m is 6.83 eV, as a mean over polarisations. That is summed over the 3 transitions within about 0.03 eV of the lowest.", "Up to 8 eV, the mean ε₂, smoothed by 0.1 eV, has peaks of 32 at 2.4 eV, 22 at 3.8 eV, 11 at 5.0 eV and 7.1 at 7.2 eV.", "Light of 589 nm lies above the direct gap, so the index there is the real part of a complex one, which we haven't tested and which can change fast with the wavelength. The index doesn't rise from 656 nm to 486, where it is 5.40 and 3.79, so it has no Abbe number.", "Sunlight (AM1.5G) offers 69.0 mA/cm² above the band gap of 0.20 eV, of which a film 500 nm thick on a mirror, with no reflection at its front, absorbs 62.8 by direct transitions. With only the radiative loss of a perfect absorber with that gap, a film's efficiency would be 1.3%.", "Spin–orbit coupling, which is left out, narrows the least direct gap by 0.11 eV, and may move the onsets by as much. A solar cell's efficiency could be far from this one.", "Spin–orbit coupling may invert these bands, which would make this spectrum's edge false.", "The onsets share the error of HSE06's gap. In our tests on 27 semiconductors to which it gave under 1 eV, HSE06 missed the measured gap by 0.2 eV on average.", "The remaining notes are on the crystal's structure and ground state.", "Spin–orbit coupling takes the ground state's density of states at the Fermi level from 0.00 to 0.03 per eV per atom."]}, "run_times": {"this_property": ["HSE06 single point (3 atoms, 6×6×6 k-mesh): 7 s on 16 vCPUs (Intel Xeon).", "HSE06 single point with band energies (3 atoms, 6×6×6 k-mesh, bands at 2 k-points): 16 s on 16 vCPUs (AMD EPYC).", "r²SCAN single point with independent-particle optics (3 atoms, 432 k-points, 41 bands, k·p interpolation between the k-points): 26 s on 4 vCPUs (Intel Xeon).", "r²SCAN single point with independent-particle optics (3 atoms, 432 k-points, 1 k-point for the optics, 10 empty bands): 8 s on 4 vCPUs (Intel Xeon).", "Together these used 8.4 vCPU-minutes."]}}